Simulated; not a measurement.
{"formula": "Sr2Ti2O5", "space_group": "Cmmm", "property": "band gap", "method": {"name": "HSE06, without phonons or spin–orbit coupling", "program": "The DFT code, with its own PAW data", "known_error": "In our tests on seven magnetic oxides of Ti or V, HSE06's gap was 0.9 to 2.2 eV wider than the measured one."}, "notes": ["HSE06 can hold up moments and open a false gap in a compound that is really a metal, as many with one d electron or a mixed valence are.", "The remaining notes are on the crystal's structure and ground state.", "r²SCAN+U can choose the wrong magnetic order, or give one to a crystal that really has none.", "A U can give moments to a compound with one d electron that really has none, as it does the metal SrVO₃, and VO₂, whose ions really pair."], "caution": "The crystal's structure or ground state is in some doubt; see the notes after the results.", "values": {"band_gap_eV": 0.7, "gap_type": null, "least_direct_gap_eV": null, "sizes_of_the_largest_moments_within_atomic_spheres_μB": {"Ti": 0.63}}, "structure": {"cell": {"a": 7.685, "b": 8.054, "c": 3.85}, "sites": [["Sr", "4i", 0, 0.2579, 0], ["Ti", "4h", 0.2467, 0, 0.5], ["O", "2c", 0.5, 0, 0.5], ["O", "4f", 0.25, 0.25, 0.5], ["O", "4g", 0.2077, 0, 0]], "relaxed_in": "r²SCAN+U (U = 1.4 eV on Ti)", "starting_structure": "a calculated one from the Materials Project"}, "ground_state": {"method": "r²SCAN+U", "program": "dft", "energy_above_hull_meV_per_atom": 79, "band_gap_eV": 0.0, "magnetic_order": "antiferromagnetic"}, "notes_on_the_results": {"notes": ["The band edges were sought over the whole zone, but the least direct gap wasn't.", "HSE06's state is the lowest that the DFT code found in a search among other orbitals, spin states and valences, in the ground state's cell and magnetic order.", "It lies 1.3 meV per atom below the state that HSE06 reaches without a search, which over the whole zone has no gap, or one under 0.05 eV.", "So the result hangs on a very small difference in energy.", "Atoms of Ti whose moments are alike in size in r²SCAN+U, at about 0.45 μB, have from 0.32 to 0.63 μB in it.", "Its electrons have less symmetry than the structure, which wasn't relaxed in that state.", "A distortion would probably widen the gap.", "The search can miss a lower state, and doesn't try orders of the charges or orbitals that need a larger cell.", "The gap is from a k-mesh of 64 points, and changes by under 1% on one of 198.", "The structure was relaxed as a metal's, since r²SCAN+U leaves it no gap.", "The remaining notes are on the crystal's structure and ground state.", "Another structure of this formula, one from the Materials Project in space group Cm, lies 16 meV per atom below the crystal.", "The lowest calculated mixture of competing phases rests on the fitted energy of Ti, with which that metal's compounds are usually off by 0.1 eV for each of its atoms, and seldom by over 0.3. Alloys and other metal-rich compounds of Ti are left out in r²SCAN+U, and one of them might lower the mixture.", "The crystal comes out as a metal with its U, which suits insulators: a U favours moments, and an order of charges or orbitals that would open a gap can be missed."]}, "run_times": {"this_property": ["HSE06 single point (18 atoms, 64 k-points, spin-polarised): 50 s on 16 vCPUs (Intel Xeon).", "HSE06 search for a lower state of the electrons (18 atoms, 64 k-points, spin-polarised): 20 min on 16 vCPUs (Intel Xeon).", "HSE06 single point with a search for the band edges (18 atoms, 64 k-points, spin-polarised): 2.1 min on 16 vCPUs (Intel Xeon).", "HSE06 single point with a search for the band edges, on a denser k-mesh (18 atoms, 198 k-points, spin-polarised): 9.8 min on 16 vCPUs (Intel Xeon).", "HSE06 single point, repeated for the band edges of the state without a search (18 atoms, 64 k-points, spin-polarised): 57 s on 16 vCPUs (Intel Xeon).", "HSE06 single point for the band edges of the state without a search (18 atoms, 64 k-points, spin-polarised): 7.4 min on 16 vCPUs (Intel Xeon).", "Together these used 11 vCPU-hours."]}}